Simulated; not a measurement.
{"series": "A molecule breaks one of a surface atom's bonds (the etchant: H₂O; the proton's relay: none; the surface: Si(100)-(2×1), with one X on each dimer atom; the site: 1; the bond: to *Si (a back bond); the atom's end groups: X₃; the atom's bonds to the solid: 1; the earlier steps: 2 × X₂)", "what_changes": "the halogen X", "about": "These values are gathered from the members' own records, and the series may have further members that aren't given here. A pair of members is compared in the methods that have both. The methods disagree on it if two put it in opposite orders, each by more than any stated margin, and it's otherwise too close to tell if one is within that margin. Signs are counted likewise. A percentage is null where the mean size is within the margin. Agreement between methods doesn't show that they're right.", "quantities": [{"quantity": "the adsorption energy, in eV", "methods_and_checks": ["Plane-wave PAW DFT on slabs in VASP 6.6.1, with no zero-point terms. A learned potential proposed the structures, r²SCAN+rVV10 converged them, and any other method is a single point on those. Where 17 saddles from the same search were set against experiments, mostly for small molecules on silicon and metals, r²SCAN+rVV10's energy from the gas was off by 0.38 eV on average (70% of their mean size), and too low in 16. Against seven measured activation energies of eliminations from silanes, halodisilanes and germanes in the gas, r²SCAN+rVV10 with zero-point terms was off by 0.18 eV on average (8%), and missed our mark on the changes between like reactions (0.28 eV off, or about 100% of their mean size). On those molecules ωB97M-V (7%) and CCSD(T) (5%) met our marks. The highest step of one atom's removal didn't predict the measured activation energies of eight whole etches of Si and SiO₂, and missed our mark. Three of those, all by halogens or their atoms, had a stage for which no path to a stable product was found, and the other five were off by 0.8 eV on average (about 80%). These checks, and any counts of repeated searches, are from calculations in our DFT code, another code. The quickest 26 of 28 steps that were searched afresh in both codes had the same sort of outcome, though in one a search found only a part of the path. Their r²SCAN+rVV10 barriers and other energies differed by a mean 0.018 eV (under 2%), and by at most 0.05 eV but for two reaction energies (0.13 and 0.28 eV), whose searches probably found different products. The other 2 weren't compared. RPBE has no dispersion term, so can put a state that dispersion binds, as it does a large adsorbed molecule, far too high. The methods' agreement is therefore also counted without it. A value “on a cluster” is a hybrid's on the slab, corrected to the named method on a cluster that is cut from it, and so isn't independent of that hybrid's."], "members": [{"member": "F", "note": "Its own record lists a doubt. Its path starts with one bond already parted, for which no saddle was located. Earlier steps left its group in a pit, and the value includes the relief of any strain there.", "r²SCAN+rVV10": -0.42, "CCSD(T) on a cluster": -0.3, "HSE06-D3(BJ)": -0.32, "rev-vdW-DF2": -0.34, "RPBE": 0.12, "ωB97M-V on a cluster": -0.33}, {"member": "Cl", "note": "Its own record lists a doubt. Earlier steps left its group in a pit, and the value includes the relief of any strain there. Its layer is crowded, and the value includes that strain or its relief.", "r²SCAN+rVV10": -0.2, "CCSD(T) on a cluster": -0.09, "HSE06-D3(BJ)": -0.11, "rev-vdW-DF2": -0.16, "RPBE": 0.49, "ωB97M-V on a cluster": -0.1}, {"member": "Br", "note": "Its own record lists a doubt. One of its states has no gap, and so no true spin state. Earlier steps left its group in a pit, and the value includes the relief of any strain there. Its layer is crowded, and the value includes that strain or its relief.", "r²SCAN+rVV10": -0.18, "HSE06-D3(BJ)": -0.17, "rev-vdW-DF2": -0.16, "RPBE": 0.02, "ωB97M-V on a cluster": -0.15}], "agreement": {"margin": 0.03, "all methods but CCSD(T) on a cluster and RPBE and ωB97M-V on a cluster": {"on_each_member's_sign": {"agree": 3, "disagree": 0}, "on_each_pair's_order": {"agree": 2, "disagree": 0, "too_close_to_tell": 1}}, "all methods": {"on_each_member's_sign": {"agree": 0, "disagree": 2, "too_close_to_tell": 1}, "on_each_pair's_order": {"agree": 1, "disagree": 1, "too_close_to_tell": 1}}, "HSE06-D3(BJ) against r²SCAN+rVV10": {"on_each_member's_sign": {"agree": 3, "disagree": 0}, "on_each_pair's_order": {"agree": 2, "disagree": 0, "too_close_to_tell": 1}, "mean_difference": 0.0667, "mean_absolute_difference_as_percent_of_the_mean_size": 25.0, "mean_absolute_difference_in_changes_between_members_as_percent_of_their_mean_size": 37.5}, "rev-vdW-DF2 against r²SCAN+rVV10": {"on_each_member's_sign": {"agree": 3, "disagree": 0}, "on_each_pair's_order": {"agree": 2, "disagree": 0, "too_close_to_tell": 1}, "mean_difference": 0.0467, "mean_absolute_difference_as_percent_of_the_mean_size": 17.5, "mean_absolute_difference_in_changes_between_members_as_percent_of_their_mean_size": 25.0}, "RPBE against r²SCAN+rVV10": {"on_each_member's_sign": {"agree": 0, "disagree": 2, "too_close_to_tell": 1}, "on_each_pair's_order": {"agree": 1, "disagree": 1, "too_close_to_tell": 1}, "mean_difference": 0.477, "mean_absolute_difference_as_percent_of_the_mean_size": 178.8, "mean_absolute_difference_in_changes_between_members_as_percent_of_their_mean_size": 204.2}, "ωB97M-V on a cluster against r²SCAN+rVV10": {"on_each_member's_sign": {"agree": 3, "disagree": 0}, "on_each_pair's_order": {"agree": 2, "disagree": 0, "too_close_to_tell": 1}, "mean_difference": 0.0733, "mean_absolute_difference_as_percent_of_the_mean_size": 27.5, "mean_absolute_difference_in_changes_between_members_as_percent_of_their_mean_size": 29.2}, "CCSD(T) on a cluster against r²SCAN+rVV10": {"on_each_member's_sign": {"agree": 2, "disagree": 0}, "on_each_pair's_order": {"agree": 1, "disagree": 0}, "mean_difference": 0.115, "mean_absolute_difference_as_percent_of_the_mean_size": 37.1, "mean_absolute_difference_in_changes_between_members_as_percent_of_their_mean_size": 4.5}}}, {"quantity": "the reaction energy, in eV", "methods_and_checks": ["Plane-wave PAW DFT on slabs in VASP 6.6.1, with no zero-point terms. A learned potential proposed the structures, r²SCAN+rVV10 converged them, and any other method is a single point on those. Where 17 saddles from the same search were set against experiments, mostly for small molecules on silicon and metals, r²SCAN+rVV10's energy from the gas was off by 0.38 eV on average (70% of their mean size), and too low in 16. Against seven measured activation energies of eliminations from silanes, halodisilanes and germanes in the gas, r²SCAN+rVV10 with zero-point terms was off by 0.18 eV on average (8%), and missed our mark on the changes between like reactions (0.28 eV off, or about 100% of their mean size). On those molecules ωB97M-V (7%) and CCSD(T) (5%) met our marks. The highest step of one atom's removal didn't predict the measured activation energies of eight whole etches of Si and SiO₂, and missed our mark. Three of those, all by halogens or their atoms, had a stage for which no path to a stable product was found, and the other five were off by 0.8 eV on average (about 80%). These checks, and any counts of repeated searches, are from calculations in our DFT code, another code. The quickest 26 of 28 steps that were searched afresh in both codes had the same sort of outcome, though in one a search found only a part of the path. Their r²SCAN+rVV10 barriers and other energies differed by a mean 0.018 eV (under 2%), and by at most 0.05 eV but for two reaction energies (0.13 and 0.28 eV), whose searches probably found different products. The other 2 weren't compared. RPBE has no dispersion term, so can put a state that dispersion binds, as it does a large adsorbed molecule, far too high. The methods' agreement is therefore also counted without it. A value “on a cluster” is a hybrid's on the slab, corrected to the named method on a cluster that is cut from it, and so isn't independent of that hybrid's."], "members": [{"member": "F", "note": "Its own record lists a doubt. Earlier steps left its group in a pit, and the value includes the relief of any strain there.", "r²SCAN+rVV10": -1.12, "CCSD(T) on a cluster": -1.33, "HSE06-D3(BJ)": -1.1, "rev-vdW-DF2": -1.07, "RPBE": -1.77, "ωB97M-V on a cluster": -1.28}, {"member": "Cl", "note": "Its own record lists a doubt. Earlier steps left its group in a pit, and the value includes the relief of any strain there. Its layer is crowded, and the value includes that strain or its relief.", "r²SCAN+rVV10": -3.15, "CCSD(T) on a cluster": -3.06, "HSE06-D3(BJ)": -2.8, "rev-vdW-DF2": -2.74, "RPBE": -4.43, "ωB97M-V on a cluster": -3.06}, {"member": "Br", "note": "Its own record lists a doubt. One of its states has no gap, and so no true spin state. Earlier steps left its group in a pit, and the value includes the relief of any strain there. Its layer is crowded, and the value includes that strain or its relief.", "r²SCAN+rVV10": -4.19, "HSE06-D3(BJ)": -3.48, "rev-vdW-DF2": -3.57, "RPBE": -5.71, "ωB97M-V on a cluster": -3.82}], "agreement": {"margin": 0.03, "all methods but CCSD(T) on a cluster and RPBE and ωB97M-V on a cluster": {"on_each_member's_sign": {"agree": 3, "disagree": 0}, "on_each_pair's_order": {"agree": 3, "disagree": 0}}, "all methods": {"on_each_member's_sign": {"agree": 3, "disagree": 0}, "on_each_pair's_order": {"agree": 3, "disagree": 0}}, "HSE06-D3(BJ) against r²SCAN+rVV10": {"on_each_member's_sign": {"agree": 3, "disagree": 0}, "on_each_pair's_order": {"agree": 3, "disagree": 0}, "mean_difference": 0.36, "mean_absolute_difference_as_percent_of_the_mean_size": 12.8, "mean_absolute_difference_in_changes_between_members_as_percent_of_their_mean_size": 22.5}, "rev-vdW-DF2 against r²SCAN+rVV10": {"on_each_member's_sign": {"agree": 3, "disagree": 0}, "on_each_pair's_order": {"agree": 3, "disagree": 0}, "mean_difference": 0.36, "mean_absolute_difference_as_percent_of_the_mean_size": 12.8, "mean_absolute_difference_in_changes_between_members_as_percent_of_their_mean_size": 18.6}, "RPBE against r²SCAN+rVV10": {"on_each_member's_sign": {"agree": 3, "disagree": 0}, "on_each_pair's_order": {"agree": 3, "disagree": 0}, "mean_difference": -1.15, "mean_absolute_difference_as_percent_of_the_mean_size": 40.8, "mean_absolute_difference_in_changes_between_members_as_percent_of_their_mean_size": 28.3}, "ωB97M-V on a cluster against r²SCAN+rVV10": {"on_each_member's_sign": {"agree": 3, "disagree": 0}, "on_each_pair's_order": {"agree": 3, "disagree": 0}, "mean_difference": 0.1, "mean_absolute_difference_as_percent_of_the_mean_size": 7.3, "mean_absolute_difference_in_changes_between_members_as_percent_of_their_mean_size": 17.3}, "CCSD(T) on a cluster against r²SCAN+rVV10": {"on_each_member's_sign": {"agree": 2, "disagree": 0}, "on_each_pair's_order": {"agree": 1, "disagree": 0}, "mean_difference": -0.06, "mean_absolute_difference_as_percent_of_the_mean_size": 7.0, "mean_absolute_difference_in_changes_between_members_as_percent_of_their_mean_size": 14.8}}}]}